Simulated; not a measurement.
{"formula": "UReC2", "space_group": "Pnma", "property": "Bader charges", "method": {"name": "r²SCAN, with Bader's analysis of the density", "program": "our DFT code", "known_error": "In our tests on over 100 crystals, our DFT code's and VASP's mean charges of an element differed by 0.01 e in the median, and by about 0.3 e at most, in perchlorates, where our DFT code's match a calculation with all the electrons."}, "notes": ["A Bader charge is not an oxidation state: in a salt it's usually smaller, and in an alloy it also counts how the atoms share the space.", "Our own script averages the atoms' charges, and gives any maximum of the density on a bond between two like atoms of a non-metal or metalloid to those atoms.", "Electrons between the atoms, as in an electride, count as an atom's unless the density has a maximum there.", "The values leave out spin–orbit coupling.", "The remaining notes are on the crystal's structure and ground state.", "A partly filled 5f shell has several states in r²SCAN, and a calculation can end in one that is up to 0.1 eV per atom above the lowest, with another gap and another ranking of the magnetic orders. In our tests, r²SCAN's volumes for metals with moments on uranium ran from 4% too small to 7% too large. In our tests against measurement, r²SCAN bound uranium's carbides too weakly, by 0.05 to 0.3 eV per atom, and most where they have least carbon.", "DFT can miss strong correlation in the 5f bands of uranium, so the real states at the Fermi level may be quite different.", "r²SCAN can give a metal moments that are too large, or that the real one lacks, and can choose the wrong order."], "caution": "The crystal's structure or ground state is in some doubt; see the notes after the results.", "values": {"mean_charges_e": {"U": 1.89, "Re": 1.02, "C": -1.45}, "mean_basin_volumes_Å3": {"U": 15.7, "Re": 13.6, "C": 10.0}}, "structure": {"cell": {"a": 5.629, "b": 3.189, "c": 10.992}, "sites": [["U", "4c", 0.0812, 0.25, 0.1411], ["Re", "4c", 0.4244, 0.25, 0.8957], ["C", "4c", 0.164, 0.25, 0.7571], ["C", "4c", 0.2411, 0.25, 0.4922]], "relaxed_in": "r²SCAN", "starting_structure": "a calculated one from the Materials Project"}, "ground_state": {"method": "r²SCAN", "program": "our DFT code", "energy_above_hull_meV_per_atom": 0, "magnetic_order": "ferromagnetic"}, "notes_on_the_results": {"notes": ["The remaining notes are on the crystal's structure and ground state.", "The ground state's moments on uranium are the spins alone, without the orbital moments that spin–orbit coupling brings. The real moments on uranium, and their order, may be quite different, and in many such metals they vanish."]}, "run_times": {"this_property": ["Our DFT code, r²SCAN single point with Bader charges (16 atoms, 462 k-points, spin-polarised): 88 s on 16 vCPUs (AMD EPYC)."]}}